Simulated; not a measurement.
{"fragment": "H", "formula": "H", "covered_by": "PhEt*, 3 in the cell, or 1.9 a nm²", "abbreviations": {"PhEt": "ethylbenzene, C8H10"}, "face": "Ru(0001)", "about": "Part of a network of reactions for the thermal atomic layer deposition of Ru on itself. The slab was cut from the crystal at rev-vdW-DF2's lattice (a = 2.711, c = 4.276 Å), and is 6.4 Å thick, with its lowest 50% of atoms held. In rev-vdW-DF2's tests of this slab with Cl, CO and an adatom, a finer k-mesh than the energies' moved an energy of adsorption by up to 0.01 eV (0.5%), a wider cell (where the site was the same) by 0.01 eV (0.6%), and more held layers by 0.07 eV (3.3%), where the percentages are of those energies' mean size.", "method": "Plane-wave PAW DFT in our DFT code. rev-vdW-DF2 made the structures and vibrations, from starts that learned potentials proposed, and r²SCAN+rVV10, optB88-vdW and RPBE are single points on those structures. optB88-vdW is close kin to rev-vdW-DF2, so their agreement shows little. RPBE has no dispersion, so it binds large fragments too weakly, to the slab and to each other. A star marks what is adsorbed. Energies are electronic, with no zero-point energy unless they say so. PET-MAD ran with D3 dispersion. The slab is Ru100, with its lowest 50 atoms held, in a cell of 1.59 nm² by 25 Å, with a dipole correction. Its k-mesh is 2×2 shifted for structures and 3×3 shifted for energies, which are extrapolated from a Gaussian smearing of 0.2 eV. Each energy had a search for lower electronic states. rev-vdW-DF2's also tested for a magnet, and the other methods have spin only where it found one. In a bond or a structure the slab's atoms are marked (s) and the layer's (l), and z is from the slab's highest atom under the layer alone. Atoms count as bonded within 1.22 times the sum of their covalent radii plus 0.1 Å, and hollows of different stacking aren't told apart. Wavenumbers are with the slab held still, so by the reduced mass the stretch of a bond to one of its atoms is too low, by up to about half where that atom is much the lighter. The layer is held still too, so the stretch of a heavy atom's bond to one of its light atoms can be several times too low. The layer's copies are spectators, and whatever the equation names is added to them. Every structure has that same count, which stay whole on the slab but are arranged anew, and its energy is taken against the layer alone, as its own search arranged it, which needn't be the lowest way. What is added can squeeze the spectators into the rest of a small cell, which can cost more than on a wide face at this coverage. Only a metal atom that is added, bare or in a complex, may bond to spectators, and not if one of its ligands is their like. Any other bond to one counts as another species, and so as another step. Whether such a layer would form, or last at a process's temperature, isn't tested here.", "the_layer_alone_in_rev-vdW-DF2": {"copies_by_their_bonds": {"C to 1 Ru (×5)": 2, "C to 1 Ru (×6)": 1}}, "known_errors": ["Against 9 binding energies of H, O and small molecules on Ru, Rh and Ir, derived from measurements, the mean absolute error was 0.33 eV (29% of the mean size) in rev-vdW-DF2, 0.49 (43%) in r²SCAN+rVV10, 0.33 (29%) in optB88-vdW and 0.29 (25%) in RPBE. In rev-vdW-DF2, all of them were too strong. RPBE's error is mostly that of NH₃ and two alkanes, which it binds too weakly or not at all. In rev-vdW-DF2, 7 differences between them of over 0.2 eV (0.61 on average) were 25% off, and 100% had the right sign. So rev-vdW-DF2 missed our pass mark (0.2 eV and 25%, with differences under 50% off and 85% right in sign). Trends between faces are barely tested. No measured case had a halogen, a precursor or a large ligand, or was on Mo or a compound.", "That check is of clean faces. Among spectators only two values were checked, water's binding among O on Ru and CO's barrier to burning among O on Rh (with 0.44 of a layer, against the measured 0.5), and the mean absolute error was 0.18 eV (20% of the mean size) in rev-vdW-DF2, 0.33 (37%) in r²SCAN+rVV10, 0.18 (21%) in optB88-vdW and 0.27 (30%) in RPBE. These are too few for a pass.", "A lower arrangement may exist. A fragment that is no step's reactant has seldom had such a start.", "Of 161 random states and tops on covered faces, a search twice as long from another seed found one lower by over 0.1 eV for 29 (18%), by 1.12 eV at most, and only a higher one for 25. It found one for 1 of the 2 that had none.", "In 14 random cases with no spin in the narrower cells, VASP's r²SCAN+rVV10 gave the saddles' heights over their two ends within 0.008 eV of this program's on average (1.0% of their mean size), and 0.04 eV at worst."], "search": "The learned potential PET-MAD relaxed 56 starts, and then 32 changes to the lowest. Another learned potential relaxed the lowest again. DFT relaxed 4 of the proposed structures.", "reaction": "0.5 H2(g) → H*", "its_energy_eV": {"covered": {"rev-vdW-DF2": -0.54, "r²SCAN+rVV10": -0.62, "optB88-vdW": -0.53, "RPBE": -0.54, "range": "0.09 eV, 16% of their mean size (0.09 eV without RPBE)", "signs": "agree"}, "clean": {"rev-vdW-DF2": -0.62, "r²SCAN+rVV10": -0.73, "optB88-vdW": -0.56, "RPBE": -0.47}}, "rise_from_the_clean_face_eV": {"rev-vdW-DF2": 0.08, "r²SCAN+rVV10": 0.11, "optB88-vdW": 0.03, "RPBE": -0.07, "range": "0.18 eV, of values near zero (0.08 eV without RPBE)", "signs": "differ, but only by RPBE's"}, "in_rev-vdW-DF2": {"bonded": "H to 3 Ru", "bonded_on_the_clean_face": "H to 3 Ru", "bonds_to_the_slab_Å": {"H1–Ru(s)": [1.88, 1.91, 1.94]}, "bader_charge_e": -0.28, "work_function_eV": {"the_layer_alone": 3.49, "with_it": 3.55}, "wavenumbers_cm-1": "713 824 1127", "to_the_nearest_spectators_Å": ["H1–H(l) 2.59", "H1–H(l) 2.65", "H1–H(l) 3.24"], "structure_Å": "H1 0.00 0.00 0.98; Ru(s) -1.31 0.78 -0.12; Ru(s) 0.04 -1.55 -0.13; Ru(s) 1.36 0.85 -0.11; H(l) -1.36 1.49 2.61; H(l) 2.19 0.61 2.35; H(l) -1.42 -2.52 2.44"}, "notes": ["Some of the clean face's values are from a cell of another width."], "run_times": ["a search for a fragment's layers with the learned potential PET-MAD (208 atoms): 3,954 s on 16 vCPUs (AMD EPYC).", "anneals by molecular dynamics, and relaxations with a learned potential, and not DFT (154 atoms): 134 s on one shared H100.", "relaxations with a learned potential, and not DFT, 2 runs (154 to 155 atoms): 1 s each on one shared H100.", "rev-vdW-DF2 relaxation of a slab in our DFT code, 8 runs (154 to 155 atoms): 283 to 1,388 s each on 16 vCPUs (AMD EPYC, Intel Xeon).", "rev-vdW-DF2 single point on a slab in our DFT code, with a search for lower electronic states, 3 runs (154 to 155 atoms): 143 to 1,125 s each on 16 vCPUs (AMD EPYC, Intel Xeon).", "a search for a fragment's poses with the learned potential PET-MAD (101 atoms): 45 s on 16 vCPUs (AMD EPYC).", "a search for a fragment's poses among spectators with the learned potential PET-MAD (155 atoms): 444 s on 16 vCPUs (AMD EPYC).", "r²SCAN+rVV10 single point on a slab in our DFT code, with a search for lower electronic states, 2 runs (154 to 155 atoms): 309 to 607 s each on 16 vCPUs (AMD EPYC, Intel Xeon).", "optB88-vdW single point on a slab in our DFT code, with a search for lower electronic states, 2 runs (154 to 155 atoms): 100 to 424 s each on 16 vCPUs (AMD EPYC, Intel Xeon).", "RPBE single point on a slab in our DFT code, with a search for lower electronic states, 2 runs (154 to 155 atoms): 89 to 380 s each on 16 vCPUs (AMD EPYC, Intel Xeon).", "rev-vdW-DF2 force constants of an adsorbate by finite differences in our DFT code (155 atoms): 645 s on 16 vCPUs (Intel Xeon)."]}